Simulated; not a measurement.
{"formula": "CdThF6", "space_group": "Fm-3m", "property": "spin–orbit splittings at the band edges", "method": {"name": "r²SCAN with spin–orbit coupling", "program": "dft", "known_error": "In our tests on 11 semiconductors with no atom heavier than tellurium, r²SCAN's split-off energies were typically 5% under the measured ones (in Carrier and Wei, arXiv:cond-mat/0403409), while its gaps are usually too narrow, and its spin splittings have had only one test against measurement (Sakano et al., arXiv:1205.3005)."}, "notes": ["The bands, and so the gap, were made self-consistent with spin–orbit coupling, with no atom moved.", "The crystal has an inversion, which with time reversal keeps every level twofold, so no band's spins are split.", "The remaining notes are on the crystal's structure and ground state.", "The gap of a halide in r²SCAN is typically 25 to 35% too narrow, by our tests.", "With spin–orbit coupling a gap in r²SCAN is usually too narrow, so it needn't be nearer the real one than the gap without."], "structure": {"cell": {"a": 8.914}, "sites": [["Cd", "4a", 0, 0, 0], ["Th", "4b", 0.5, 0.5, 0.5], ["F", "24e", 0.2493, 0, 0]], "relaxed_in": "r²SCAN", "starting_structure": "a calculated one from the Alexandria database"}, "values": {"r²SCAN_gap_without_the_coupling_eV": 6.25, "r²SCAN_gap_with_the_coupling_eV": 6.02, "valence_top_at": "L", "conduction_bottom_at": "Γ", "valence_spin_splitting_meV": 0, "valence_spin_splitting_coefficient_α_eV_Å": 0, "conduction_spin_splitting_meV": 0, "conduction_spin_splitting_coefficient_α_eV_Å": 0}, "ground_state": {"method": "r²SCAN", "program": "dft", "energy_above_hull_meV_per_atom": 111, "magnetic_order": "none"}, "notes_on_the_results": {"notes": ["Without the coupling, neither edge is a threefold level that lies clear of the other bands, so no split-off energy is given."]}, "run_times": {"this_property": ["r²SCAN+SOC single point with band energies (8 atoms, 4×4×4 k-mesh, with a search for the band edges over many further k-points): 8 s on 16 vCPUs (Intel Xeon)."]}}